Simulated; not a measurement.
{"material": "amorphous Sb₅₈Se₂₂Te₂₀", "family": "selector and phase-change alloys", "design": {"base": "Sb", "second": "Te", "second_percent": 20, "third": "Se", "third_percent": 22, "fourth": null, "fourth_percent": 0}, "nominal_atomic_percent": {"Sb": 58.0, "Se": 22.0, "Te": 20.0}, "method": "A learned potential (a NEP) cooled 6 melts of about 100 atoms (starting temperature 1200 K) at 0.7 to 6.3 K/ps, under 0.3 GPa, and another, PET-MAD, annealed them. r²SCAN+rVV10 then relaxed each glass's atoms and volume at 0 K. The melts were cooled under a load, which was chosen to bring six trial glasses near their measured densities. So fast a quench leaves more disorder than a real glass has, and the composition may really crystallise or unmix. The cells were relaxed in r²SCAN+rVV10 at one k-point, without spin, first by VASP and then more tightly by our DFT code, which moved a cell's atoms by up to 1.27 Å. The density, the neighbours, the spectrum and HSE06's levels are our DFT code's, of the cells as it left them. The moduli, the formation energy and any dielectric constant are VASP's, of the cells as VASP had left them. A cell counts as relaxed if no force is over 0.15 eV/Å. A learned potential proposes how the ions follow a strain or a field, and directions in which it slides are pinned. That can leave one cell's modulus a fifth too high. The moduli are Voigt's averages, an upper bound. Neighbours are counted within 0.4 Å of the sum of their covalent radii but not across four-membered rings, and their means are over the atoms. The mean bond length averages each kind of bond's median. The formation energy is from the elements' crystals and molecules, whose runs had their own cutoff and k-meshes, with no correction. The electrons' responses are plain r²SCAN's. The spectrum is our DFT code's, of independent electrons on a 2×2×2 mesh, with the empty bands raised by HSE06's shift. Tauc's line is fitted where α is 100,000 to 400,000 per cm. The index is at 1550 nm, from that spectrum alone. The index leaves out the defects' absorption, below the Tauc gap or under 0.25 eV in r²SCAN. A nearly gapless cell's index can be a fifth from the others'. The gap between a cell's HSE06 levels is left out where its gap at Γ in r²SCAN+rVV10 is under 0.25 eV, as such a cell may have a lower state with spin. In plain r²SCAN the mean gap of the cells whose HSE06 gaps are given is 0.48 eV at Γ, but 0.22 eV on the spectrum's mesh, so a gap at Γ can overstate a cell's band gap.", "check_against_measurements": {"summary": "Against measurements on chalcogenide films and glasses, this method's mean error, and its root-mean-square error in a change, were: density 3% low and 4% (32 cases, and 1 with no value); Young's modulus 14% low and 20% (32 cases); index 7% high and 11% (18 cases); dielectric constant κ 4% high and 24% (8 cases, and 2 with no value); Tauc gap 22% low and 29% (27 cases). Over amorphous materials of all sorts, they were 1% high and 2% for 50 bond lengths, and 1% high and 13% for 53 coordination numbers. Between like materials the Tauc gap did no better than predicting no change. There were too few cases to judge dielectric constant κ. No formation energy or thermal conductivity was compared. The check didn't have our DFT code's relaxation, spectra and levels, so the errors with those are untested.", "properties": {"density": {"bar": "met", "least_change_taken_as_resolved": "10%"}, "Young's modulus": {"bar": "missed, with an error in a change of 20%, against a bar of 13% and 44% for predicting no change", "least_change_taken_as_resolved": "22%"}, "refractive index": {"bar": "missed, with an error in a change of 11%, against a bar of 3.5% and 22% for predicting no change", "least_change_taken_as_resolved": "13%"}, "mean bond length": {"bar": "missed, with an error in a change of 2.7% among films, against a bar of 2% and 22% for predicting no change", "least_change_taken_as_resolved": "4%"}, "mean coordination number": {"bar": "missed, with an error in a change of 13% (15% among films), against a bar of 10% and 69% for predicting no change", "least_change_taken_as_resolved": "17%"}}, "failed": {"Tauc gap, between like materials": "an error in a change of 29%, against a bar of 9% and 24% for predicting no change"}}, "density_g_per_cm3": {"mean": 5.801, "standard_error": 0.013, "cells": 6}, "youngs_modulus_gpa": null, "refractive_index": {"mean": 4.952, "standard_error": 0.052, "cells": 6}, "tauc_gap_ev": {"mean": 0.52, "standard_error": 0.065, "cells": 6}, "mean_coordination": {"mean": 2.723, "standard_error": 0.024, "cells": 6}, "mean_bond_length_angstrom": {"mean": 2.811, "standard_error": 0.002, "cells": 6}, "formation_energy_ev_per_atom": {"mean": -0.016, "standard_error": 0.003, "cells": 6}, "reuss_lower_bound_on_youngs_modulus_gpa": null, "neighbours": {"Sb": {"Sb": {"number": 1.638, "median_distance_angstrom": 2.911}, "Se": {"number": 0.796, "median_distance_angstrom": 2.643}, "Te": {"number": 0.727, "median_distance_angstrom": 2.883}}, "Se": {"Sb": {"number": 2.098, "median_distance_angstrom": 2.643}}, "Te": {"Sb": {"number": 2.108, "median_distance_angstrom": 2.883}}}, "spectrum": {"note": "Near and below the gap it includes the defect states that so fast a quench leaves. There one cell's transition can dominate, and so coarse a mesh can exaggerate it. Points that those lowest transitions dominate are left out.", "photon_energy_ev": [1.0, 1.5, 2.0, 2.5, 3.0, 3.5], "epsilon_2": [9.909, 16.496, 19.64, 21.196, 19.708, 16.982]}, "each_cells_hse06_gap_between_levels_at_gamma_ev": [0.648, 0.623, 1.035, null, 0.44, 0.577], "hse06_shift_of_the_spectrum_ev": 0.23, "each_cells_refractive_index": [4.959, 5.039, 4.745, 5.042, 4.978, 5.026], "notes_on_the_results": {"why_null": "Values of youngs_modulus_gpa and reuss_lower_bound_on_youngs_modulus_gpa that aren't known to be sound are left out.", "remarks": ["3 of the 6 melts showed Bragg peaks at first, and ended amorphous only when cooled again, faster.", "Cell 1 gave no response to a field. The electrons didn't reach self-consistency.", "Cell 2 gave no response to a field. The electrons didn't reach self-consistency.", "Cell 3 gave no response to a field. As VASP had left it, its Born charges missed their sum rule by over 0.1 e an atom, as a stalled run's can, and it is left out.", "Cell 4 gave no response to a field. As VASP had left it, its gap in r²SCAN is under 0.25 eV, which is too narrow for a finite field.", "HSE06's highest filled and lowest empty levels at Γ may be a defect's.", "HSE06's shift is how much further apart it puts the six levels on each side of the gap, on average, than r²SCAN does.", "Tauc's line is fitted to the cells' mean r²SCAN spectrum of independent electrons, raised by HSE06's shift, where α is 100,000 to 400,000 cm⁻¹.", "The cells that have a spectrum have a mean density of 5.801 g/cm³.", "These cells' mean spectrum absorbs at the index's wavelength (α is about 70,000 cm⁻¹), so that figure is the real part."]}, "run_times": ["melt and quench on a learned NEP in LAMMPS, and an anneal on PET-MAD-S 1.6, 6 runs (100 atoms): 887 to 1,460 s each on 4 vCPUs (AMD EPYC).", "r²SCAN+rVV10 relaxation in our DFT code, 6 runs (100 atoms): 124 to 304 s each on 8 vCPUs (AMD EPYC, Intel Xeon).", "r²SCAN optical spectrum and HSE06 levels in our DFT code, 6 runs (100 atoms): 121 to 244 s each on 16 vCPUs (AMD EPYC, Intel Xeon)."]}